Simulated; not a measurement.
{"material": "R-3m LiPb(11-20) on R-3c Zr₃O(10-11)", "family": "joints between two conductors", "design": {"substrate": "Zr3O", "film": "LiPb", "fit": 1}, "method": "One abrupt interface between two stoichiometric slabs in vacuum, at 0 K, with the film strained to the substrate. Indices are on the axes of each space group's standard setting. Each crystal was relaxed beforehand in r²SCAN+rVV10 in VASP. The learned potential PET-MAD ranked its faces and endings, and with D3 chose the arrangement, and but for magnetic metals and some other magnets set the film's thinning and inner displacements and each slab's far face, which DFT holds as they are. r²SCAN+rVV10 in our DFT code (PAW, 480 eV, dipole correction) relaxed up to 6 Å on each side of the interface, and the same atoms of each slab alone, for up to three pairs of endings. The values are those of the pair with the highest work of separation less the cost of its two cuts, which is the potential's less what the bare slabs gain in DFT.", "check_against_measurements": {"summary": "The works were compared with published values for 30 pairs. The 6 pairs of solid elements, whose values rest on estimated surface energies, were 0.27 J/m² off (root mean square), but the 24 of a metal on a carbide, nitride or boride, mostly measured as liquid drops and then raised by 28% (the median by which the solid metals' calculated surface energies exceed their liquids' measured surface tensions), were 1.3 J/m² too high on average, and their differences hardly beat predicting none (1.15 against 1.26 J/m²). The work functions of 41 faces, nearly all of elements, were 0.31 eV off, and 0.11 eV too low on average. Works between other compounds, and the distance, are unchecked. About a fifth of the library was added after this comparison: most of its magnets, ordered alloys and semimetals, every crystal of over 24 atoms, and those with Pr, Nd or a noble gas.", "properties": {"work of separation": {"bar": "missed, with an error in a change of 1.18 J/m², against a bar of 0.45 and 1.44 for predicting no change", "least_change_taken_as_resolved": "1.45 J/m²"}, "contact potential": {"bar": "missed, with an error in a change of 0.41 eV, against a bar of 0.30 and 0.82 for predicting no change", "least_change_taken_as_resolved": "0.45 eV"}}}, "warnings": ["Nothing tests how far the two crystals would react in time, or whether this interface could be grown. Other faces, endings or oxygen contents can give very different values."], "caution": "Some of these results are doubtful; see the notes after them.", "substrate": {"formula": "Zr3O", "space_group": "R-3c", "lattice_lengths_A": [5.644, 5.644, 15.541], "face": "(10-11)", "cells_in_the_ending": 1, "outer_planes_before_relaxing": "Zr, Zr at 0.7 Å, O at 1.2 Å, Zr at 1.6 Å", "on_the_relaxed_bare_face": "each element's outermost atom lies at a depth of 0.0 Å for Zr and 0.9 Å for O", "bare_work_function_eV": 3.21}, "film": {"formula": "LiPb", "space_group": "R-3m", "lattice_lengths_A": [4.973, 4.973, 6.115], "face": "(11-20)", "cells_in_the_ending": 1, "outer_planes_before_relaxing": "LiPb, LiPb at 2.5 Å", "on_the_relaxed_bare_face": "each element's outermost atom lies at a depth of 0.0 Å for Li and 0.1 Å for Pb", "note": "The lattice lengths are the unstrained crystal's, and the bare levels the strained film's.", "bare_work_function_eV": 3.81}, "fit": "7 cells of LiPb(11-20) on 4 of Zr₃O(10-11), with [0001] along [1-10-1], in 122.6 Å² and 150 atoms; the film is strained by +0.4% and −0.7% in the plane and +0.3% along its normal", "values": {"work_of_separation_J_per_m2": 1.98, "shortest_distance_across_A": 1.99, "contact_potential_eV": 0.6}, "standard_errors": {}, "definitions": {"work_of_separation_J_per_m2": "The energy to part the interface into two relaxed slabs, with the film still strained.", "shortest_distance_across_A": "The shortest distance between an atom of the substrate and one of the film.", "contact_potential_eV": "The film's work function less the substrate's, on the bare faces that join."}, "search": ["the learned potential PET-MAD, with D3's dispersion, relaxed 30 placings of 3 pairs of endings, and has a work of separation of 2.11 J/m² for this one", "Zr₃O ends, before relaxing and in one cell of its face, in Zr, Zr at 0.7 Å, O at 1.2 Å, Zr at 1.6 Å", "LiPb ends, before relaxing and in one cell of its face, in LiPb, LiPb at 2.5 Å"], "other_endings": ["in the same DFT with Zr₃O ending in Zr, O at 0.4 Å, Zr at 0.9 Å, Zr at 1.6 Å, which ranks 0.18 J/m² behind: contact potential +0.69 eV and work of separation 1.81 J/m², with a bare work function of 3.12 eV for Zr₃O and Li–O nearest across (its joined cell's furthest atom, of Li, moved 2.76 Å; less sure, for a rearranged joined cell)", "in the same DFT with Zr₃O ending in O, Zr at 0.4 Å, Zr at 1.2 Å, Zr at 1.9 Å, which ranks 0.31 J/m² behind: contact potential +0.12 eV and work of separation 1.83 J/m², with a bare work function of 3.69 eV for Zr₃O and Li–O nearest across (its joined cell's furthest atom, of Pb, moved 2.41 Å; less sure, for a rearranged joined cell and a slab that may have changed form)"], "bonding": "shortest distance across 1.99 Å (Li–O, the film's atom first); contacts within 1.17 times their covalent radii and 0.7 Å of both atoms' shortest: Li–O 3.3 per nm² at 1.99–2.19 Å, Li–Zr 2.4 per nm² at 2.93–3.08 Å, Pb–Zr 18.8 per nm² at 3.00–3.44 Å", "structure": {"cell_A": [[2.822, 5.43, 0.0], [-16.931, 10.861, 0.0], [0.0, 0.0, 35.84]], "symbols": "Zr O Zr Zr Zr O Zr Zr Zr O Zr Zr Zr O Zr Zr Zr O Zr Zr Zr O Zr Zr Zr O Zr Zr Zr O Zr Zr Zr O Zr Zr Zr O Zr Zr Zr O Zr Zr Zr O Zr Zr Zr O Zr Zr Zr O Zr Zr Zr O Zr Zr Zr O Zr Zr Zr O Zr Zr Zr O Zr Zr Zr O Zr Zr Zr O Zr Zr Li Pb Li Pb Li Pb Li Pb Li Pb Li Pb Li Pb Li Pb Li Pb Li Pb Li Pb Li Pb Li Pb Li Pb Li Pb Li Pb Li Pb Li Pb Li Pb Li Pb Li Pb Li Pb Li Pb Li Pb Li Pb Li Pb Li Pb Li Pb Li Pb Li Pb Li Pb Li Pb Li Pb Li Pb Li Pb", "substrate_atoms": 80, "positions_from_the_learned_potential_A": [[-3.87, 5.56, 6.63], [-8.49, 9.96, 6.85], [-4.52, 8.69, 7.26], [-6.52, 6.18, 7.98], [-7.46, 9.09, 8.69], [-5.61, 7.93, 9.12], [-3.8, 6.71, 9.54], [-10.39, 9.67, 10.27], [-6.6, 7.19, 11.03], [-8.47, 5.95, 11.45], [-7.51, 10.14, 11.86], [-9.37, 7.66, 12.59], [-10.32, 10.6, 13.34], [-8.47, 9.38, 13.76], [-6.61, 8.17, 14.15], [-4.73, 5.7, 14.99], [-9.4, 8.6, 15.65], [-5.65, 7.45, 16.03], [-7.43, 6.13, 16.44], [-6.57, 9.13, 17.14], [-6.69, 10.99, 6.63], [-14.13, 9.96, 6.85], [-10.16, 8.69, 7.26], [-9.35, 11.61, 7.98], [-13.11, 9.09, 8.69], [-11.25, 7.93, 9.12], [-9.45, 6.71, 9.54], [-13.21, 15.1, 10.27], [-9.42, 12.62, 11.03], [-11.29, 11.38, 11.45], [-13.15, 10.14, 11.87], [-12.19, 13.09, 12.6], [-15.97, 10.61, 13.36], [-14.11, 9.4, 13.78], [-12.25, 8.17, 14.18], [-7.55, 11.12, 14.94], [-12.22, 14.06, 15.67], [-11.24, 7.42, 16.1], [-10.29, 11.55, 16.39], [-12.27, 9.12, 17.11], [-12.33, 10.99, 6.63], [-0.03, 4.53, 6.85], [-12.98, 14.12, 7.26], [-14.99, 11.61, 7.98], [1.0, 3.66, 8.69], [-14.08, 13.36, 9.12], [-12.27, 12.14, 9.54], [-1.92, 4.24, 10.27], [-15.07, 12.62, 11.03], [-0.0, 0.52, 11.45], [0.96, 4.72, 11.89], [-0.9, 2.24, 12.62], [-1.85, 5.21, 13.37], [-0.0, 3.99, 13.8], [-15.08, 13.61, 14.2], [-13.22, 11.15, 14.96], [-0.95, 3.27, 15.71], [-14.06, 12.89, 16.15], [-15.92, 11.61, 16.45], [1.87, 3.74, 17.13], [1.78, 5.56, 6.63], [-5.67, 4.53, 6.85], [-1.7, 3.26, 7.26], [-0.88, 6.18, 7.98], [-4.64, 3.66, 8.69], [-2.79, 2.5, 9.12], [-0.98, 1.28, 9.54], [-4.74, 9.67, 10.27], [-0.96, 7.19, 11.03], [-2.82, 5.95, 11.45], [-4.68, 4.72, 11.89], [-3.71, 7.67, 12.59], [-7.49, 5.17, 13.35], [-5.63, 3.96, 13.78], [-3.76, 2.76, 14.21], [0.9, 5.75, 14.97], [-3.77, 8.6, 15.65], [-2.77, 2.08, 16.19], [-1.84, 6.24, 16.45], [-3.81, 3.74, 17.25], [-6.0, 8.88, 29.21], [-7.41, 6.16, 29.2], [-6.61, 4.61, 26.67], [-6.81, 10.43, 26.76], [-6.0, 8.87, 24.23], [-7.41, 6.16, 24.23], [-6.47, 4.66, 21.56], [-6.73, 10.66, 21.92], [-6.14, 8.83, 20.01], [-7.93, 6.53, 19.32], [-7.61, 11.98, 29.21], [-9.03, 9.26, 29.2], [-8.22, 7.71, 26.67], [-11.24, 8.1, 26.76], [-7.61, 11.98, 24.23], [-9.02, 9.26, 24.23], [-8.07, 7.86, 21.85], [-11.17, 8.01, 21.85], [-7.67, 12.09, 17.91], [-9.28, 9.52, 18.7], [-12.05, 9.65, 29.21], [-10.64, 12.37, 29.2], [-9.83, 10.82, 26.67], [-12.85, 11.2, 26.76], [-12.05, 9.65, 24.23], [-10.64, 12.36, 24.23], [-9.79, 10.76, 21.67], [-12.91, 11.34, 21.93], [-11.94, 9.89, 19.88], [-10.51, 12.5, 19.3], [1.66, 5.0, 29.21], [0.24, 2.28, 29.2], [-15.88, 11.59, 26.67], [0.85, 6.55, 26.76], [1.66, 4.99, 24.23], [0.25, 2.28, 24.23], [-15.97, 11.49, 21.81], [0.67, 6.64, 21.89], [1.82, 5.03, 19.87], [0.66, 2.0, 19.31], [-13.66, 12.76, 29.21], [-15.07, 10.04, 29.2], [-11.44, 13.92, 26.67], [-14.47, 14.3, 26.76], [-13.66, 12.75, 24.23], [-15.07, 10.04, 24.23], [-11.4, 14.01, 21.65], [-14.41, 14.15, 21.88], [-13.25, 12.14, 17.96], [-15.07, 9.73, 18.77], [-2.78, 2.67, 29.21], [-1.37, 5.39, 29.2], [-0.56, 3.83, 26.67], [-3.58, 4.22, 26.76], [-2.78, 2.67, 24.23], [-1.36, 5.38, 24.23], [-0.44, 3.78, 21.64], [-3.38, 4.34, 21.49], [-1.97, 1.32, 17.89], [-1.1, 4.58, 18.8], [-4.39, 5.77, 29.21], [-2.98, 8.49, 29.2], [-2.17, 6.94, 26.67], [-5.19, 7.32, 26.76], [-4.39, 5.77, 24.23], [-2.98, 8.48, 24.23], [-1.9, 7.17, 20.13], [-4.86, 7.25, 21.86], [-4.83, 6.49, 18.52], [-3.64, 9.19, 18.66]], "relaxed_positions_A": [[-3.87, 5.56, 6.63], [-8.49, 9.96, 6.85], [-4.52, 8.69, 7.26], [-6.52, 6.18, 7.98], [-7.46, 9.09, 8.69], [-5.61, 7.93, 9.12], [-3.8, 6.71, 9.54], [-10.39, 9.67, 10.27], [-6.6, 7.19, 11.03], [-8.47, 5.95, 11.45], [-7.52, 10.14, 11.87], [-9.36, 7.64, 12.62], [-10.33, 10.6, 13.35], [-8.48, 9.37, 13.79], [-6.62, 8.17, 14.21], [-4.78, 5.69, 14.98], [-9.42, 8.6, 15.69], [-5.67, 7.43, 16.14], [-7.5, 6.06, 16.42], [-6.69, 9.06, 17.2], [-6.69, 10.99, 6.63], [-14.13, 9.96, 6.85], [-10.16, 8.69, 7.26], [-9.35, 11.61, 7.98], [-13.11, 9.09, 8.69], [-11.25, 7.93, 9.12], [-9.45, 6.71, 9.54], [-13.21, 15.1, 10.27], [-9.42, 12.62, 11.03], [-11.29, 11.38, 11.45], [-13.16, 10.14, 11.88], [-12.19, 13.08, 12.61], [-15.97, 10.61, 13.36], [-14.12, 9.39, 13.78], [-12.28, 8.16, 14.2], [-7.61, 11.1, 14.97], [-12.23, 14.05, 15.67], [-11.28, 7.41, 16.14], [-10.29, 11.5, 16.48], [-12.37, 9.07, 17.12], [-12.33, 10.99, 6.63], [-0.03, 4.53, 6.85], [-12.98, 14.12, 7.26], [-14.99, 11.61, 7.98], [1.0, 3.66, 8.69], [-14.08, 13.36, 9.12], [-12.27, 12.14, 9.54], [-1.92, 4.24, 10.27], [-15.07, 12.62, 11.03], [0.0, 0.52, 11.45], [0.96, 4.71, 11.87], [-0.9, 2.23, 12.62], [-1.83, 5.19, 13.34], [0.0, 3.97, 13.78], [-15.09, 13.6, 14.22], [-13.24, 11.12, 14.95], [-0.92, 3.21, 15.68], [-14.09, 12.88, 16.15], [-15.89, 11.54, 16.5], [1.79, 3.69, 17.14], [1.78, 5.56, 6.63], [-5.67, 4.53, 6.85], [-1.7, 3.26, 7.26], [-0.88, 6.18, 7.98], [-4.64, 3.66, 8.69], [-2.79, 2.5, 9.12], [-0.98, 1.28, 9.54], [-4.74, 9.67, 10.27], [-0.96, 7.19, 11.03], [-2.82, 5.95, 11.45], [-4.68, 4.71, 11.88], [-3.7, 7.65, 12.64], [-7.49, 5.16, 13.34], [-5.64, 3.96, 13.8], [-3.78, 2.78, 14.23], [0.89, 5.71, 14.95], [-3.79, 8.62, 15.68], [-2.78, 2.05, 16.21], [-1.83, 6.15, 16.36], [-3.79, 3.71, 17.25], [-5.92, 8.98, 29.29], [-7.33, 6.26, 29.29], [-6.52, 4.71, 26.75], [-6.72, 10.53, 26.84], [-5.92, 8.97, 24.31], [-7.33, 6.26, 24.31], [-6.45, 4.65, 21.7], [-6.66, 10.74, 21.95], [-6.0, 8.88, 20.09], [-7.77, 6.66, 19.37], [-7.53, 12.08, 29.29], [-8.94, 9.36, 29.29], [-8.14, 7.81, 26.75], [-11.16, 8.2, 26.84], [-7.53, 12.07, 24.31], [-8.94, 9.36, 24.31], [-7.95, 7.93, 21.94], [-11.09, 8.08, 21.81], [-7.64, 12.08, 17.95], [-9.4, 9.47, 18.8], [-11.96, 9.75, 29.29], [-10.56, 12.47, 29.29], [-9.75, 10.91, 26.75], [-12.77, 11.3, 26.84], [-11.96, 9.75, 24.31], [-10.55, 12.46, 24.31], [-9.78, 10.81, 21.8], [-12.92, 11.38, 22.02], [-12.03, 9.99, 19.88], [-10.4, 12.5, 19.42], [1.74, 5.1, 29.29], [0.33, 2.38, 29.29], [-15.79, 11.69, 26.75], [0.94, 6.65, 26.84], [1.74, 5.09, 24.31], [0.33, 2.38, 24.31], [-16.06, 11.51, 21.95], [0.58, 6.75, 21.91], [1.79, 5.07, 19.9], [0.78, 1.87, 19.41], [-13.58, 12.86, 29.29], [-14.99, 10.14, 29.29], [-11.36, 14.02, 26.75], [-14.38, 14.4, 26.84], [-13.58, 12.85, 24.31], [-14.99, 10.14, 24.31], [-11.4, 14.05, 21.75], [-14.43, 14.15, 21.87], [-13.24, 12.14, 17.97], [-15.13, 9.6, 18.84], [-2.69, 2.77, 29.29], [-1.28, 5.49, 29.29], [-0.48, 3.93, 26.75], [-3.5, 4.32, 26.84], [-2.69, 2.77, 24.31], [-1.28, 5.48, 24.31], [-0.53, 3.88, 21.74], [-3.46, 4.07, 20.56], [-1.96, 1.35, 17.88], [-0.93, 4.49, 18.7], [-4.31, 5.87, 29.29], [-2.9, 8.59, 29.29], [-2.09, 7.04, 26.75], [-5.11, 7.42, 26.84], [-4.3, 5.87, 24.31], [-2.89, 8.58, 24.31], [-2.06, 6.9, 19.92], [-4.73, 7.16, 21.87], [-4.87, 6.62, 18.01], [-3.65, 9.25, 18.67]], "largest_force_eV_per_A": 0.054}, "notes_on_the_results": {"warnings": ["The joined cell has rearranged, moving an atom of Li in LiPb by 2.1 Å, and another search could end elsewhere.", "The crystals have begun to react or mix, and the values include that. These atoms have lost at least half of their shortest bonds to their own crystal, and are bonded to the other: 1 Li of LiPb (from Pb to O)."]}, "run_times": ["structure search with the learned potential PET-MAD and D3 (150 atoms): 264 s on 16 vCPUs (AMD EPYC).", "r²SCAN+rVV10 relaxation of a slab in our DFT code, 7 runs (70 to 150 atoms): 102 to 969 s each on 16 vCPUs (AMD EPYC).", "r²SCAN+rVV10 single point of a slab in our DFT code, 7 runs (70 to 150 atoms): 53 to 395 s each on 16 vCPUs (AMD EPYC)."]}